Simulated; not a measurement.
{"formula": "Tl3ScPu3S8", "space_group": "R-3m", "property": "orbital make-up of the electronic states", "method": {"name": "r²SCAN+rVV10, with Löwdin's projections of the states", "program": "our DFT code", "known_error": "In our tests on 61 crystals, our DFT code and VASP agreed within 0.05 eV on a centre and 1 point on a share nine times in ten, but another choice of orbitals often changes a share by 10 to 60% of itself, and typically moves a centre by 0.1 eV, or by 0.3 for an early metal's d and 0.7 for a metal's p."}, "notes": ["Our DFT code projects the states on free atoms' orbitals, made orthogonal by Löwdin's method, and our own script averages over energy, so counts and shares are approximate.", "A shell's centre is the mean energy of the middle 80% of its filled states, over all its element's atoms, and its marks are the means around their 10% and 90% points. Its count includes its share of the bonds, so a formally empty shell has one too.", "In reality the 5f states of Pu are much changed by spin–orbit coupling and by correlation, which are left out, so their figures are only a rough guide.", "Densities of states are of both spins, and are converged to about 5%, except beside narrow peaks and in dips. Those at the Fermi level are averaged over about 0.1 eV, so beside a steep edge they take in its tail.", "The rest of the states lies in shells that aren't named, such as most elements' outer s, or in no orbital, as between the atoms. Most metals' empty p shells aren't projected on, so their neighbours' counts and shares take in part of that weight.", "The d shells of Sc and Pu are wide enough to take in part of the neighbours' states, so their weight in the filled states and at the Fermi level can be too high.", "These states are calculated without spin–orbit coupling, which would split Tl 6p.", "The remaining notes are on the crystal's structure and ground state.", "A partly filled 5f shell has several states in r²SCAN, and a calculation can end in one that is up to 0.1 eV per atom above the lowest, with another gap and another ranking of the magnetic orders.", "r²SCAN+rVV10 can give a metal moments that are too large, or that the real one lacks, and can choose the wrong order."], "caution": "The crystal's structure or ground state is in some doubt; see the notes after the results.", "structure": {"cell": {"a": 7.967, "c": 22.286}, "sites": [["Tl", "9d", 0.5, 0, 0.5], ["Sc", "3a", 0, 0, 0], ["Pu", "9e", 0.5, 0, 0], ["S", "6c", 0, 0, 0.2656], ["S", "18h", 0.1593, 0.8407, 0.0638]], "relaxed_in": "r²SCAN+rVV10", "starting_structure": "a calculated one from the Alexandria database"}, "values": {"filled_shells": {"Tl 6s": {"electrons_per_atom": 1.9, "centre_eV": -4.84, "lower_mark_eV": -6.4, "upper_mark_eV": -1.7}, "Tl 6p": {"electrons_per_atom": 0.9, "centre_eV": null, "lower_mark_eV": null, "upper_mark_eV": -2.3}, "Sc 3d": {"electrons_per_atom": 1.5, "centre_eV": null, "lower_mark_eV": null, "upper_mark_eV": -1.8}, "Pu 6d": {"electrons_per_atom": 2.2, "centre_eV": null, "lower_mark_eV": null, "upper_mark_eV": -2.1}, "Pu 5f": {"electrons_per_atom": 5.2, "centre_eV": -1.32, "lower_mark_eV": -2.7, "upper_mark_eV": -0.4}, "S 3p": {"electrons_per_atom": 4.5, "centre_eV": -2.95, "lower_mark_eV": -4.5, "upper_mark_eV": -1.7}}, "states_at_the_fermi_level_per_eV_per_atom": 0.52, "mean_states_per_eV_per_atom_in_ranges_from_the_fermi_level": {"−1.5 to 0 eV": 0.65, "−0.3 to 0 eV": 0.42, "0 to 0.3 eV": 0.22, "0 to 1.5 eV": 0.32}, "shares_at_the_fermi_level_percent": {"Pu 5f": 95, "S 3p": 3, "Pu 6d": 1, "Tl 6p": 1, "the rest": 1}, "states_at_the_fermi_level_per_eV_per_atom_of_its_element": {"Tl 6s": 0.004, "Tl 6p": 0.017, "Sc 3d": 0.006, "Pu 6d": 0.033, "Pu 5f": 2.44, "S 3p": 0.025}}, "ground_state": {"method": "r²SCAN+rVV10", "program": "our DFT code", "energy_above_hull_meV_per_atom": 28, "magnetic_order": "antiferromagnetic", "kind_of_order_is_decided_in_this_method": false}, "notes_on_the_results": {"notes": ["Part of Tl 6p lies far down, among the s bands, which pull its lower mark down to −12.7 eV, and can pull its centre too, which comes out at −4.94 eV, so neither is given as a value.", "Part of Sc 3d lies far down, among the s bands, which pull its lower mark down to −9.2 eV, and can pull its centre too, which comes out at −3.17 eV, so neither is given as a value.", "Part of Pu 6d lies far down, among the s bands, which pull its lower mark down to −12.8 eV, and can pull its centre too, which comes out at −5.24 eV, so neither is given as a value.", "Energies are from the Fermi level, and states are counted down to −12 eV, or −17 for Tl 6s, Tl 6p, Sc 3d, Pu 6d and S 3p. A shell may have gaps between its marks, so its centre is a mean and needn't be a level. Weight in a distant band can pull a mark far out, and the centre too.", "Within 1.5 eV of the Fermi level the density of states, per eV and atom and averaged over about 0.1 eV, is highest (1.57) at −1.25 eV. It stays above half of that from −1.43 to −0.98 eV. Within 1.5 eV of the Fermi level it is lowest (0.013) at +1.20 eV.", "The remaining notes are on the crystal's structure and ground state.", "The ground state's moments on plutonium are the spins alone, without the orbital moments that spin–orbit coupling brings. The real moments on plutonium, and their order, may be quite different, or they may vanish.", "The magnetic order is undecided, since the lowest states are too close to rank with confidence.", "The ground state's Fermi level lies less than 0.1 eV below a gap of about 0.3 eV, with 2 holes between them for every 30 atoms. r²SCAN puts the filled 5f levels of plutonium too high and the empty ones too low, which can close a gap.", "Spin–orbit coupling takes the ground state's density of states at the Fermi level from 0.52 to 0.62 per eV per atom."]}, "run_times": {"this_property": ["Our DFT code, r²SCAN+rVV10 single point with density of states (30 atoms, 5×5×5 k-mesh, 10×10×10 k-mesh for the density of states, spin-polarised): 5.2 min on 16 vCPUs (Intel Xeon)."]}}